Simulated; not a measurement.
{"step": "H2* + Cl* → HCl* + H*", "covered_by": "Cl*, 8 in the cell, or 7.2 a nm²", "face": "Mo(321)", "about": "Part of a network of reactions for the thermal atomic layer deposition of Mo on itself. The slab was cut from the crystal at rev-vdW-DF2's lattice (a = 3.149 Å), and is 8.2 Å thick, with its lowest 45% of atoms held. It has narrow (110) terraces, between close-packed steps. In rev-vdW-DF2's tests of this slab with Cl, CO and an adatom, a finer k-mesh than the energies' moved an energy of adsorption by up to 0.02 eV (0.9%), a wider cell (where the site was the same) by 0.010 eV (0.5%), and more held layers by 0.007 eV (0.4%), where the percentages are of those energies' mean size.", "method": "Plane-wave PAW DFT in our DFT code. rev-vdW-DF2 made the structures and vibrations, from starts that learned potentials proposed, and r²SCAN+rVV10, optB88-vdW and RPBE are single points on those structures. optB88-vdW is close kin to rev-vdW-DF2, so their agreement shows little. RPBE has no dispersion, so it binds large fragments too weakly, to the slab and to each other. A star marks what is adsorbed. Energies are electronic, with no zero-point energy unless they say so. PET-MAD ran with D3 dispersion. The slab is Mo66, with its lowest 30 atoms held, in a cell of 1.11 nm² by 25 Å, with a dipole correction. Its k-mesh is 2×2 shifted for structures and 3×3 for energies, which are extrapolated from a Gaussian smearing of 0.2 eV. Each energy had a search for lower electronic states. rev-vdW-DF2's also tested for a magnet, and the other methods have spin only where it found one. In a bond or a structure the slab's atoms are marked (s) and the layer's (l), and z is from the slab's highest atom under the layer alone. Atoms count as bonded within 1.22 times the sum of their covalent radii plus 0.1 Å, and hollows of different stacking aren't told apart. Wavenumbers are with the slab held still, so by the reduced mass the stretch of a bond to one of its atoms is too low, by up to about half where that atom is much the lighter. The layer is held still too, so the stretch of a heavy atom's bond to one of its light atoms can be several times too low. The layer's copies are spectators, and whatever the equation names is added to them. Every structure has that same count, which stay whole on the slab but are arranged anew, and its energy is taken against the layer alone, as its own search arranged it, which needn't be the lowest way. What is added can squeeze the spectators into the rest of a small cell, which can cost more than on a wide face at this coverage. Only a metal atom that is added, bare or in a complex, may bond to spectators, and not if one of its ligands is their like. Any other bond to one counts as another species, and so as another step. Whether such a layer would form, or last at a process's temperature, isn't tested here. Each reactant and product is at its lowest found, in a cell of its own with the whole layer. But H2* was sought by landing the free molecule, so a lower form may lie behind a barrier. A path may pass through such a form, and the values still count from the given one.", "the_layer_alone_in_rev-vdW-DF2": {"copies_by_their_bonds": {"Cl to 2 Mo": 5, "Cl to 3 Mo": 3}}, "search": "The learned potential PET-MAD began 36 scans and 80 guesses with the bonds half made, tried tops in 48 further arrangements of the spectators, and refined the lowest. DFT tried 1 of its lowest paths, and a lower one may exist. Moves between sites, of the spectators too, are taken to be faster than the step.", "known_errors": ["Against 15 barriers of small molecules on Ru, Rh, Ir and NiAl, derived from measurements (three are those of functionals that match molecular beams, one of them RPBE), the mean absolute error was 0.41 eV (46% of the mean size) in rev-vdW-DF2, 0.50 (55%) in r²SCAN+rVV10, 0.35 (39%) in optB88-vdW and 0.16 (18%) in RPBE. On average rev-vdW-DF2 put the 7 from the gas 0.56 eV (77%) too low, the 5 splittings on the surface 0.29 eV (31%) too low and the 3 recombinations 0.28 eV (22%) too high. In rev-vdW-DF2, 29 differences between them of over 0.2 eV (0.87 on average) were 58% off, and 86% had the right sign. So rev-vdW-DF2 missed our pass mark (0.2 eV and 25%, with differences under 50% off and 85% right in sign). RPBE met it. Trends between faces are barely tested. No measured case had a halogen, a precursor or a large ligand, or was on Mo or a silicide.", "That check is of clean faces. Among spectators only two values were checked, water's binding among O on Ru and CO's barrier to burning among O on Rh (with 0.44 of a layer, against the measured 0.5), and the mean absolute error was 0.18 eV (20% of the mean size) in rev-vdW-DF2, 0.33 (37%) in r²SCAN+rVV10, 0.18 (21%) in optB88-vdW and 0.27 (30%) in RPBE. These are too few for a pass.", "A lower arrangement may exist. A fragment that is no step's reactant has seldom had such a start.", "Of 161 random states and tops on covered faces, a search twice as long from another seed found one lower by over 0.1 eV for 29 (18%), by 1.12 eV at most, and only a higher one for 25. It found one for 1 of the 2 that had none.", "In 14 random cases with no spin in the narrower cells, VASP's r²SCAN+rVV10 gave the saddles' heights over their two ends within 0.008 eV of this program's on average (1.0% of their mean size), and 0.04 eV at worst."], "outcome": "The top is a saddle that was converged on DFT's forces, with a negative curvature along its mode. DFT relaxations from its two sides gave the structures before and after it. Those could stop at 0.05 eV/Å, so either may be a shelf and no true minimum.", "top_above_the_reactants_eV": {"covered": {"rev-vdW-DF2": 1.64, "r²SCAN+rVV10": 1.72, "optB88-vdW": 1.65, "RPBE": 1.77, "range": "0.13 eV, 8% of their mean size (0.08 eV without RPBE)"}}, "top_above_the_products_eV": {"covered": {"rev-vdW-DF2": 0.56, "r²SCAN+rVV10": 0.55, "optB88-vdW": 0.59, "RPBE": 0.9, "range": "0.35 eV, 54% of their mean size (0.04 eV without RPBE)"}}, "reaction_energy_eV": {"covered": {"rev-vdW-DF2": 1.08, "r²SCAN+rVV10": 1.18, "optB88-vdW": 1.06, "RPBE": 0.87, "range": "0.31 eV, 30% of their mean size (0.12 eV without RPBE)", "signs": "agree"}, "clean": {"rev-vdW-DF2": 1.69, "r²SCAN+rVV10": 1.78, "optB88-vdW": 1.71, "RPBE": 1.69}}, "rates": {"about": "By transition-state theory, at kT/h over the highest in free energy of the top and the two sides, with no tunnelling, diffusion or count of equivalent paths. Where two fragments meet, a constant is per site, and is to be multiplied by both coverages. The adsorbate's atoms vibrate harmonically on a rigid slab, with imaginary modes and those under 50 cm⁻¹ raised to that, which understates the entropy of what is loosely bound. They leave out the layer's own vibrations and the entropy of its arrangements.", "°C": [200, 300, 400], "forward": {"rev-vdW-DF2_zero_point_change_to_the_top_eV": -0.07, "rev-vdW-DF2_prefactor_over_the_top_at_300_°C_per_s": "4.4e+12", "log10_rate_constant_per_s": {"rev-vdW-DF2": [-4.0, -1.1, 0.9], "r²SCAN+rVV10": [-4.9, -1.8, 0.3], "optB88-vdW": [-4.2, -1.2, 0.8], "RPBE": [-5.5, -2.3, -0.1], "range": [1.5, 1.2, 1.0], "range_without_RPBE": [0.9, 0.7, 0.6]}}, "backward": {"rev-vdW-DF2_zero_point_change_to_the_top_eV": -0.07, "rev-vdW-DF2_prefactor_over_the_top_at_300_°C_per_s": "2.4e+11", "log10_rate_constant_per_s": {"rev-vdW-DF2": [6.1, 7.0, 7.7], "r²SCAN+rVV10": [6.3, 7.2, 7.8], "optB88-vdW": [5.8, 6.7, 7.4], "RPBE": [2.5, 4.0, 5.1], "range": [3.8, 3.2, 2.7], "range_without_RPBE": [0.5, 0.5, 0.4]}}}, "in_rev-vdW-DF2": {"apart": {"H2*": "H to 1 Mo (×2)", "Cl*": "Cl to 2 Mo", "HCl*": "it lies clear of the slab", "H*": "H to 3 Mo"}, "along_the_path": {"before": {"eV_against_the_top_on_the_structures_mesh": -0.76, "parting_H1–H2_Å": 0.81, "forming_H1–Cl3_Å": 2.96, "bonded": "H to 1 Mo (×2); Cl to 3 Mo"}, "top": {"eV_against_the_top_on_the_structures_mesh": 0.0, "parting_H1–H2_Å": 1.13, "forming_H1–Cl3_Å": 1.51, "bonded": "H to 2 Mo; Cl to 1 Mo"}, "after": {"eV_against_the_top_on_the_structures_mesh": -0.36, "parting_H1–H2_Å": 1.86, "forming_H1–Cl3_Å": 1.3, "bonded": "H to 2 Mo"}}, "at_the_top": {"bonds_to_the_slab_Å": {"H2–Mo(s)": [1.92, 1.97], "Cl3–Mo(s)": [2.96]}, "own_bonds_Å": {"H1–Cl3": 1.51}, "bader_charge_e": -0.52, "bader_charges_e": {"H1": 0.27, "H2": -0.36, "Cl3": -0.44}, "work_function_eV": {"the_layer_alone": 5.08, "with_it": 4.99}, "wavenumbers_cm-1": "500i 90 115 243 549 758 987 1206 1348", "to_the_nearest_spectators_Å": ["H2–Cl(l) 2.80", "Cl3–Cl(l) 3.18", "H2–Cl(l) 3.19"], "structure_Å": "H1 0.00 0.00 1.58; H2 0.51 0.97 1.31; Cl3 -0.60 -1.37 1.81; Mo(s) -0.47 1.93 -0.10; Mo(s) 1.49 0.08 -0.08; Mo(s) 0.45 -2.17 -0.84; Cl(l) -0.92 3.33 1.81; Cl(l) 0.46 -4.14 0.65; Cl(l) 2.62 3.29 0.73"}}, "notes": ["HCl* is bound differently on the clean face (Cl to 2 Mo), so the two faces' values are of unlike states."], "doubts": ["Some of these results are doubtful; see the notes after them."], "notes_on_the_results": {"doubts": ["On PET-MAD 8 of 40 starts of H2* on the clean face broke up, so it may split as it lands. Its state is only the lowest that stayed whole.", "In rev-vdW-DF2 3 of 4 starts of HCl* on the clean face didn't stay as they were. The lowest of those became Cl* + H*, 2.75 eV below the given state, which may be short-lived."]}, "run_times": ["a search for a fragment's layers with the learned potential PET-MAD (84 atoms): 1,745 s on 16 vCPUs (AMD EPYC).", "anneals by molecular dynamics, and relaxations with a learned potential, and not DFT (74 atoms): 164 s on one shared H100.", "relaxations with a learned potential, and not DFT (74 atoms): 1 s on one shared H100.", "rev-vdW-DF2 relaxation of a slab in our DFT code, 4 runs (74 atoms): 88 to 108 s each on 16 vCPUs (AMD EPYC).", "rev-vdW-DF2 single point on a slab in our DFT code, with a search for lower electronic states, 3 runs (74 to 77 atoms): 23 to 460 s each on 16 vCPUs (AMD EPYC).", "a search for a fragment's poses with the learned potential PET-MAD (68 atoms): 191 s on 16 vCPUs (AMD EPYC).", "a search for a step's saddles with the learned potential PET-MAD, 2 runs (69 to 77 atoms): 674 to 2,305 s each on 16 vCPUs (AMD EPYC).", "a search for a fragment's poses among spectators with the learned potential PET-MAD (76 atoms): 325 s on 16 vCPUs (Intel Xeon).", "rev-vdW-DF2 search for a saddle and its ends in our DFT code, with the learned potential PET-MAD choosing the steps (77 atoms): 602 s on 16 vCPUs (Intel Xeon).", "r²SCAN+rVV10 single point on a slab in our DFT code, with a search for lower electronic states, 2 runs (74 to 77 atoms): 201 to 355 s each on 16 vCPUs (AMD EPYC, Intel Xeon).", "optB88-vdW single point on a slab in our DFT code, with a search for lower electronic states, 2 runs (74 to 77 atoms): 74 to 78 s each on 16 vCPUs (AMD EPYC).", "RPBE single point on a slab in our DFT code, with a search for lower electronic states, 2 runs (74 to 77 atoms): 42 to 65 s each on 16 vCPUs (AMD EPYC).", "rev-vdW-DF2 force constants of an adsorbate by finite differences in our DFT code (77 atoms): 519 s on 16 vCPUs (Intel Xeon)."]}